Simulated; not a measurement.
{"formula": "TlLaW2O8", "space_group": "C2/m", "property": "relaxed structure and formation energy", "method": {"name": "r²SCAN", "program": "our DFT code", "known_error": "On oxides and halides in our tests, it missed measured formation enthalpies by 0.07 eV per atom and volumes by 1% on average. Its competing phases and elements may have used any of our builds. Put on one zero, their energies agreed within 0.13 meV per atom in nine of ten, but about one magnetic run in fifty ended in another state."}, "notes": ["A learned potential took the relaxation's first steps, and DFT finished it. No distortion of lower symmetry was looked for, except any that an order of spins or orbitals brings, so the crystal may be unstable against one.", "The values with spin–orbit coupling rest on a further run, with no atom moved. All the others leave it out. In our tests on six compounds, our DFT code and VASP differed by 0.01 eV per atom on average in the coupling's effect on the formation energy.", "The hull is built from a list of measured and predicted phases of these elements, in the same method. Most of those were relaxed by a learned potential and then loosely by DFT, which in a few left the potential's cell as it was.", "In our tests the cohesive energies of 22 transition metals missed by 0.4 eV per atom on average, and a compound carries its elements' errors in proportion.", "Without spin–orbit coupling, which lowers free atoms of Tl, Pb, Bi and Po, the cohesive energy is too high.", "A label such as W1 counts that element's sites, in the structure's order.", "In a wide-gap oxide of Ti, V, Nb, Ta, Mo or W, the gap in r²SCAN is typically 0 to 15% below the measured edge of absorption, by our tests."], "values": {"formation_energy_eV_per_atom": -2.588, "energy_above_hull_meV_per_atom": 0, "cohesive_energy_eV_per_atom": 6.31, "band_gap_eV": 3.31, "gap_is_direct": false, "least_direct_gap_eV": 3.36, "density_g_per_cm3": 7.91, "volume_Å3_per_atom": 14.67, "magnetic_order": "none", "formation_energy_with_spin_orbit_eV_per_atom": -2.564, "band_gap_with_spin_orbit_eV": 3.23, "least_direct_gap_with_spin_orbit_eV": 3.27, "dimensions_of_bonding": 3, "is_polar": false, "nearest_neighbours_Å": {"W–O": 1.77, "La–O": 2.47, "Tl–O": 2.6}, "neighbours": {"Tl": "8 O at 2.60 to 3.04 Å [3 more O at 3.65 to 3.71 Å]", "La": "8 O at 2.47 to 2.57 Å", "W1": "6 O (2 at 1.77, 2 at 1.91 and 2 at 2.21 Å) [WO₆ octahedron, uneven bonds, angles 71 to 106°]", "W2": "6 O at 1.78 to 2.16 Å [WO₆ octahedron, uneven bonds, angles 74 to 102°]", "O1": "1 W at 1.84 Å, 2 La at 2.57 Å and 1 Tl at 2.85 Å", "O2": "3 W (1 at 1.98 and 2 at 2.21 Å) and 1 Tl at 2.60 Å", "O3 and O4": "1 W at 1.77 to 1.78 Å, 1 La at 2.47 to 2.54 Å and 1 Tl at 2.93 to 2.97 Å", "O5": "2 W at 1.91 and 2.16 Å (105° apart), 1 La at 2.53 Å and 1 Tl at 3.04 Å"}, "shortest_distances_of_other_pairs_Å": {"W–W": 3.24, "Tl–W": 3.55, "La–W": 3.58, "Tl–Tl": 3.6, "Tl–La": 3.97}, "lowest_mixture_of_other_formulas": [{"formula": "La2W2O9", "space_group": "P2_1/c", "share_of_atoms": 0.542, "formation_energy_eV_per_atom": -3.036, "structure_is_by_analogy": true}, {"formula": "Tl2W2O7", "space_group": "P2_1/c", "share_of_atoms": 0.458, "formation_energy_eV_per_atom": -1.999, "structure_is_by_analogy": true}], "energy_above_that_mixture_meV_per_atom": -28}, "structure": {"cell": {"a": 10.297, "b": 11.002, "c": 7.673, "beta": 125.9}, "sites": [["Tl", "4i", 0.1867, 0, 0.5295], ["La", "4g", 0, 0.1968, 0], ["W", "4h", 0, 0.3365, 0.5], ["W", "4i", 0.3032, 0, 0.0664], ["O", "4i", 0.0834, 0, 0.91], ["O", "4i", 0.4825, 0, 0.6534], ["O", "8j", 0.0449, 0.2396, 0.3575], ["O", "8j", 0.1657, 0.3745, 0.0514], ["O", "8j", 0.2155, 0.3754, 0.7311]], "relaxed_in": "r²SCAN", "before_relaxation": {"source": "a guess, made by putting other elements into another crystal's structure, and relaxing or resizing it with learned potentials", "space_group": "C2/m", "cell": {"a": 10.277, "b": 10.975, "c": 7.682, "beta": 126.11}, "sites": [["Tl", "4i", 0.1862, 0, 0.529], ["La", "4g", 0, 0.1966, 0], ["W", "4h", 0, 0.3363, 0.5], ["W", "4i", 0.3023, 0, 0.0656], ["O", "4i", 0.0816, 0, 0.9078], ["O", "4i", 0.4828, 0, 0.6537], ["O", "8j", 0.0463, 0.2392, 0.3592], ["O", "8j", 0.1676, 0.3742, 0.0527], ["O", "8j", 0.2163, 0.3757, 0.731]]}}, "notes_on_the_results": {"notes": ["Through its 8 O, Tl shares faces with 2 La, edges with 4 W, and corners with 2 La and 4 W. Through its 8 O, La shares faces with 2 Tl, edges with 1 La and 2 W, and corners with 2 Tl and 6 W. Through its 6 O, W1 shares edges with 2 Tl and 3 W, and corners with 2 Tl and 4 La. Through its 6 O, W2 shares edges with 2 Tl, 2 La and 2 W, and corners with 2 Tl and 2 La.", "The formation energy is relative to hcp Tl, double hcp La, bcc W and O₂ molecules.", "The La₂W₂O₉ in the mixture lies 4 meV per atom below a measured form, which is in space group P-1 (COD 1507758).", "Another structure of this formula, one built by analogy with a form of TlPrW₂O₈, in space group C2/c, lies 5 meV per atom above the crystal, which counts as a tie, and its volume is about 2% smaller.", "The relaxed crystal is itself among the listed phases, one built by analogy with a form of GdAgW₂O₈.", "No moments survive from a start with parallel spins.", "The band gap is indirect, from the zone-boundary point k = (0, 0, 0.5) to the zone-boundary point k = (0, 1, 0). The least direct gap lies at the zone-boundary point k = (0, 0, 0.5). Here k is in the reciprocal axes of the conventional cell."]}, "run_times": {"relaxation_and_ground_state": ["The learned potential PET-MAD, first guess at the structure, which DFT may not use (24 atoms): 9 s on 4 vCPUs (AMD EPYC).", "Our DFT code, r²SCAN single point, 2 runs (24 atoms): 10 s (24 k-points) and 16 s (3×3×3 k-mesh, spin-polarised) on 4 vCPUs (AMD EPYC).", "Our DFT code, r²SCAN single point (24 atoms, 120 k-points): 7 s on 16 vCPUs (AMD EPYC).", "Our DFT code, r²SCAN relaxation (24 atoms, 3×3×3 k-mesh, 6 steps): 8 s on 16 vCPUs (AMD EPYC).", "Our DFT code, r²SCAN single point with band energies, 2 runs (24 atoms, 3×3×3 k-mesh): 5 s (bands at 30 k-points) and 14 s (bands at 77 k-points) on 16 vCPUs.", "Our DFT code, r²SCAN+SOC single point with band energies (24 atoms, 24 k-points, bands at 12 k-points): 13 s on 16 vCPUs (AMD EPYC).", "Together these used 15 vCPU-minutes."]}}